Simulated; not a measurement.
{"formula": "NdZnPO", "space_group": "R-3m", "property": "relaxed structure and formation energy", "method": {"name": "r²SCAN", "program": "our DFT code", "known_error": "On compounds of trivalent lanthanides with 4f in the core in our tests, it missed measured volumes by 1.5% and five formation enthalpies by 0.1 eV per atom on average. Its competing phases and elements may have used any of our builds. Put on one zero, their energies agreed within 0.13 meV per atom in nine of ten, but about one magnetic run in fifty ended in another state."}, "notes": ["A learned potential took the relaxation's first steps, and DFT finished it. No distortion of lower symmetry was looked for, except any that an order of spins or orbitals brings, so the crystal may be unstable against one.", "The hull is built from a list of measured and predicted phases of these elements, in the same method. Most of those were relaxed by a learned potential and then loosely by DFT, which in a few left the potential's cell as it was.", "Nd is calculated as trivalent, with its 4f electrons held in the core, so their moment and levels are left out. Its PAW file is pslibrary's, regenerated with an added f projector that was set by agreement with VASP.", "Holding 4f in the core leaves false steps in formation energy from one lanthanide to the next. In our tests against measurement, and relative to La₂O₃, the sesquioxides in plain r²SCAN are bound too weakly by 0.4 eV for each Pr, 0.25 for Nd and 0.1 for Sm, and too strongly by up to 0.1 for Tb to Er and 0.2 for Tm. Gd's and Lu's, with 4f in the valence, are 0.15 and 0.2 too weak on that scale. The steps are smaller in alloys. The energy above the hull mostly cancels these steps. A frozen 4f shell overstates the lanthanides' contraction. In our r²SCAN tests against measured cells, insulators' volumes were typically 2% too large with Pr or Nd and 1 to 2% too small with Dy to Tm, against 0.5% too large with Y, La or Lu.", "The gap in r²SCAN is typically 20 to 30% too narrow, by our tests."], "caution": "Some of these results are doubtful; see the notes after them.", "structure": {"cell": {"a": 3.979, "c": 31.129}, "sites": [["Nd", "6c", 0, 0, 0.1186], ["Zn", "6c", 0, 0, 0.3039], ["P", "6c", 0, 0, 0.3853], ["O", "6c", 0, 0, 0.1949]], "relaxed_in": "r²SCAN", "before_relaxation": {"source": "a calculated one from the Materials Project", "space_group": "R-3m", "cell": {"a": 4.002, "c": 31.223}, "sites": [["Nd", "6c", 0, 0, 0.1187], ["Zn", "6c", 0, 0, 0.3039], ["P", "6c", 0, 0, 0.3858], ["O", "6c", 0, 0, 0.1949]]}}, "values": {"formation_energy_eV_per_atom": -2.027, "energy_above_hull_meV_per_atom": 0, "band_gap_eV": 1.49, "gap_is_direct": false, "least_direct_gap_eV": 1.57, "density_g_per_cm3": 5.99, "volume_Å3_per_atom": 17.78, "magnetic_order_without_4f_moments": "none", "dimensions_of_bonding": 3, "is_polar": false, "nearest_neighbours_Å": {"Nd–O": 2.37, "Zn–P": 2.4}, "neighbours": {"Nd": "4 O (1 at 2.37 and 3 at 2.38 Å) and 3 P at 3.10 Å", "Zn": "4 P (3 at 2.40 and 1 at 2.53 Å) and 3 Zn at 2.94 Å [ZnP₄ tetrahedron]", "P": "4 Zn (3 at 2.40 and 1 at 2.53 Å) and 3 Nd at 3.10 Å", "O": "4 Nd (1 at 2.37 and 3 at 2.38 Å)"}, "shortest_distances_of_other_pairs_Å": {"Nd–Zn": 3.6, "Nd–Nd": 3.77}, "lowest_mixture_of_other_formulas": [{"formula": "NdZn3P3", "space_group": "P6_3/mmc", "share_of_atoms": 0.583, "formation_energy_eV_per_atom": -0.731, "structure_is_from": "the Materials Project"}, {"formula": "Nd2O3", "space_group": "Ia-3", "share_of_atoms": 0.417, "formation_energy_eV_per_atom": -3.616, "structure_is_from": "the Materials Project"}], "energy_above_that_mixture_meV_per_atom": -93}, "measured": ["The measured magnetic order is antiferromagnetic, with k = (1/2, 0, 1/2), at 0.3 K, by neutron diffraction, on a powder (Ge et al., arXiv:2401.13318, 2024). The calculation holds the 4f electrons of Nd in the core, and so leaves out their moments.", "The measured Néel temperature is 1.64 K, by specific heat, on single crystals (Ge et al., arXiv:2401.13318, 2024). The calculation holds the 4f electrons of Nd in the core, and so leaves out their moments.", "The measured direction of the moments is along c, at 0.3 K, by neutron diffraction, on a powder (Ge et al., arXiv:2401.13318, 2024). The calculation holds the 4f electrons of Nd in the core, and so leaves out their moments.", "A real order can be non-collinear, or repeat over a longer distance than any of the few arrangements that are calculated."], "notes_on_the_results": {"notes": ["Through its 3 P and 4 O, Nd shares edges with 9 Nd and 3 Zn, and corners with 6 Zn. Through its 4 P, Zn shares edges with 3 Nd and 3 Zn, and corners with 6 Nd and 6 Zn (Zn–P–Zn 112°).", "The formation energy is relative to double hcp Nd, hcp Zn, black P (measured enthalpies usually start from red P or else from white P, which lies higher) and O₂ molecules.", "Learned potentials relaxed some other structures of this formula and put them higher, and DFT didn't calculate them, so one may still be lower. The nearest is in space group P4/nmm, and is estimated to lie about 15 meV per atom higher.", "The relaxed crystal is itself among the listed phases, one from the Materials Project, and the Materials Project or the COD lists a sample in its space group.", "No moments survive from a start with parallel spins.", "The band gap is indirect, from the zone-boundary point k = (0, 0, 1.5) to a point near k = (0.31, 0.31, 0). The least direct gap lies at the zone-boundary point k = (0, 0, 1.5). Here k is in the reciprocal axes of the conventional cell."]}, "run_times": {"relaxation_and_ground_state": ["Our DFT code, r²SCAN single point, 2 runs (8 atoms): 5 s (100 k-points, spin-polarised) and 8 s (338 k-points) on 4 vCPUs (AMD EPYC).", "Our DFT code, r²SCAN relaxation (8 atoms, 100 k-points, 6 steps): 6 s on 4 vCPUs (AMD EPYC).", "Our DFT code, r²SCAN single point with band energies, 2 runs (8 atoms, 100 k-points): 6 s (bands at 34 k-points) and 7 s (bands at 60 k-points) on 4 vCPUs (AMD EPYC).", "Together these used 2.1 vCPU-minutes."]}}